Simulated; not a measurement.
{"formula": "La2B5", "space_group": "C2/c", "property": "relaxed structure and formation energy", "method": {"name": "r²SCAN", "program": "dft", "known_error": "On alloys and other crystals with few anions or none in our tests, it missed measured formation enthalpies by 0.05 eV per atom and volumes by 1.5% on average. Its competing phases and elements may have used any of our builds. Put on one zero, their energies agreed within 0.13 meV per atom in nine of ten, but about one magnetic run in fifty ended in another state."}, "notes": ["A learned potential took the relaxation's first steps, and DFT finished it. No distortion of lower symmetry was looked for, except any that an order of spins or orbitals brings, so the crystal may be unstable against one.", "The hull is built from a list of measured and predicted phases of these elements, in the same method. Most of those were relaxed by a learned potential and then loosely by DFT, which in a few left the potential's cell as it was.", "The states at the Fermi level are averaged over about 0.1 eV.", "A label such as La1 counts that element's sites, in the structure's order."], "caution": "Some of these results are doubtful; see the notes after them.", "structure": {"cell": {"a": 15.645, "b": 7.414, "c": 7.442, "beta": 111.13}, "sites": [["La", "8f", 0.1185, 0.0647, 0.2166], ["La", "8f", 0.1173, 0.4273, 0.5837], ["B", "8f", 0.0462, 0.2468, 0.8407], ["B", "8f", 0.1615, 0.25, 0.9334], ["B", "8f", 0.249, 0.2909, 0.169], ["B", "8f", 0.2497, 0.3451, 0.4045], ["B", "8f", 0.2499, 0.4199, 0.9586]], "relaxed_in": "r²SCAN", "before_relaxation": {"source": "a guess, made by putting other elements into another crystal's structure, and relaxing or resizing it with learned potentials", "space_group": "C2/c", "cell": {"a": 15.53, "b": 7.381, "c": 7.436, "beta": 111.43}, "sites": [["La", "8f", 0.1137, 0.0651, 0.2114], ["La", "8f", 0.1142, 0.4256, 0.579], ["B", "8f", 0.0458, 0.247, 0.8448], ["B", "8f", 0.1615, 0.2504, 0.9338], ["B", "8f", 0.2493, 0.2905, 0.1687], ["B", "8f", 0.2498, 0.3453, 0.4044], ["B", "8f", 0.2499, 0.4202, 0.9594]]}}, "values": {"formation_energy_eV_per_atom": -0.55, "energy_above_hull_meV_per_atom": 6, "cohesive_energy_eV_per_atom": 6.1, "band_gap_eV": 0.0, "states_at_fermi_level_per_eV_per_atom": 0.27, "unenhanced_sommerfeld_coefficient_mJ_per_K2_per_mol_of_atoms": 0.63, "density_g_per_cm3": 5.48, "volume_Å3_per_atom": 14.38, "magnetic_order": "ferromagnetic", "kind_of_order_is_decided_in_this_method": false, "net_moment_μB_per_formula_unit": 0.45, "dimensions_of_bonding": 3, "is_polar": false, "nearest_neighbours_Å": {"B–B": 1.58, "La–B": 2.76}, "neighbours": {"La1": "12 B (11 at 2.76 to 3.01 and 1 at 3.37 Å) and 7 La at 3.78 to 3.92 Å", "La2": "12 B at 2.76 to 3.11 Å and 7 La at 3.59 to 3.89 Å", "B1": "2 B at 1.58 and 1.68 Å (150° apart) and 6 La at 2.87 to 3.37 Å", "B2, B3 and B5": "5 B at 1.68 to 1.84 Å and 4 La at 2.76 to 2.84 Å", "B4": "3 B (2 at 1.79 and 1 at 2.00 Å) and 6 La at 2.88 to 3.04 Å"}, "lowest_mixture_of_other_formulas": [{"formula": "LaB4", "space_group": "P4/mbm", "share_of_atoms": 0.893, "formation_energy_eV_per_atom": -0.623, "structure_is_from": "the Materials Project"}, {"formula": "La", "share_of_atoms": 0.107}], "energy_above_that_mixture_meV_per_atom": 6}, "notes_on_the_results": {"notes": ["The formation energy is relative to double hcp La and α-rhombohedral B.", "Another structure of this formula, one built by analogy with a form of Sm₂B₅, in space group P2_1/c, lies 7 meV per atom above the crystal.", "The relaxed crystal is itself among the listed phases, one built by analogy with a form of Pr₂B₅.", "The magnetic order is undecided, since a rougher run with opposed spins, which are slight within the atomic spheres, ended near or below parallel spins and wasn't followed up. DFT often gives a metal weak moments that the real one lacks, so this one's may not be real."]}, "run_times": {"relaxation_and_ground_state": ["The learned potential PET-MAD, first guess at the structure, which DFT may not use (28 atoms): 12 s on 4 vCPUs (AMD EPYC).", "r²SCAN single point, 13 runs: from 8 s (28 atoms, 100 k-points, light settings) to 48 s (28 atoms, 245 k-points, spin-polarised) on 16 vCPUs (AMD EPYC), summing to 6.2 min.", "r²SCAN relaxation, 2 runs (28 atoms, 96 k-points, 6 steps): 19 s and 44 s (spin-polarised) on 16 vCPUs (AMD EPYC).", "r²SCAN single point with band energies (28 atoms, 245 k-points, bands at 194 k-points, spin-polarised): 79 s on 16 vCPUs (AMD EPYC).", "Together these used 2.3 vCPU-hours."]}}